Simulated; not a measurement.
{"formula": "Pt3CuAu2", "space_group": "P-3m1", "property": "plasma frequency and Fermi velocity", "method": {"name": "r²SCAN", "program": "The DFT code and BoltzTraP2 26.3.1", "known_error": "In our tests on 28 metals, its plasma frequencies missed the measured ones by 13% in the median and were mostly too high, most of all in the magnets Fe and FeSn, at 1.7 and 2.6 times the measured."}, "notes": ["BoltzTraP2 interpolated the bands from 683 irreducible k-points. The sums over the Fermi surface are at 300 K, without spin–orbit coupling. The plasma frequency is Drude's, unscreened. All electrons are taken to have one mean free path λ, which isn't calculated. Correlations that make electrons heavier are left out."], "values": {"plasma_frequency_eV": 6.84, "rms_fermi_velocity_1e5_m_per_s": 7.94, "resistivity_times_mean_free_path_1e-16_ohm_m2": 8.5, "lowest_plasma_frequency_eV": 5.56, "highest_plasma_frequency_eV": 7.4, "resistivity_times_mean_free_path_along_best_axis_1e-16_ohm_m2": 7.12, "resistivity_times_mean_free_path_along_worst_axis_1e-16_ohm_m2": 13.9}, "structure": {"cell": {"a": 2.793, "c": 13.706}, "sites": [["Pt", "1a", 0, 0, 0], ["Pt", "2d", "1/3", "2/3", 0.3503], ["Cu", "1b", 0, 0, 0.5], ["Au", "2d", "1/3", "2/3", 0.8255]], "relaxed_in": "r²SCAN", "starting_structure": "a calculated one from the Open Quantum Materials Database"}, "ground_state": {"method": "r²SCAN", "program": "dft", "energy_above_hull_meV_per_atom": 48, "magnetic_order": "none"}, "notes_on_the_results": {"notes": ["The plasma frequency is 7.40 eV in the ab plane and 5.56 along c, with a root mean square of 6.84. On their own k-mesh, these sums have 0.44 states per eV and atom at the Fermi level.", "The resistivity times λ is 7.12 × 10⁻¹⁶ Ω m² in the ab plane and 13.9 along c, with a harmonic mean of 8.50."]}, "run_times": {"this_property": ["r²SCAN single point with band energies, 4 runs (6 atoms, 576 k-points): from 13 s (bands at 101 k-points) to 28 s (bands at 320 k-points) on 4 vCPUs (AMD EPYC), summing to 85 s.", "r²SCAN single point with band energies (6 atoms, 576 k-points, bands at 683 k-points): 9 s on 16 vCPUs (AMD EPYC).", "BoltzTraP2, band interpolation and Boltzmann transport, 3 runs (6 atoms, 11 bands): from 16 s (231 irreducible k-points) to 19 s (683 irreducible k-points) on 4 vCPUs (AMD EPYC), summing to 52 s.", "Together these used 12 vCPU-minutes."]}}